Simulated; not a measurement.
{"formula": "Rb2MgGeTe4", "space_group": "I-42m", "property": "band gap", "method": {"name": "HSE06, without phonons or spin–orbit coupling, but for the values that name the coupling", "program": "dft", "known_error": "In our tests on 150 semiconductors to which it gave 1 to 4 eV, HSE06 missed the measured gap by 0.3 eV on average, and was up to about 1 eV too narrow in ionic ones."}, "notes": ["HSE06's band edges were sought on its k-mesh, at points where the ground state's bands lie at or near their edges, and where its own levels pointed to a narrower gap. So a place that symmetry doesn't fix is usually taken from those bands, and is only rough.", "The change that spin–orbit coupling makes to the gap is from HSE06 made self-consistent with it.", "In our tests on 16 gaps under 4 eV, HSE06 with the coupling was 0.2 eV narrower than measured on average, and it can be 1 eV narrower in an ionic crystal.", "Coordinates of k are in the reciprocal axes of the conventional cell."], "structure": {"cell": {"a": 8.783, "c": 7.182}, "sites": [["Rb", "4c", 0, 0.5, 0], ["Mg", "2a", 0, 0, 0], ["Ge", "2b", 0, 0, 0.5], ["Te", "8i", 0.1643, 0.1643, 0.2723]], "relaxed_in": "r²SCAN+rVV10", "starting_structure": "a calculated one, made by putting other elements into a structure from the Materials Project or the Crystallography Open Database and relaxing it with the learned potential PET-OMat"}, "values": {"band_gap_eV": 1.52, "gap_type": "indirect", "valence_top_at": "near k = (0.17, 0.17, 0)", "conduction_bottom_at": "zone-boundary point k = (1, 0, 0)", "least_direct_gap_eV": 1.66, "least_direct_gap_at": "zone-boundary point k = (1, 0, 0)", "band_gap_with_spin_orbit_eV": 1.26, "least_direct_gap_with_spin_orbit_eV": 1.64}, "ground_state": {"method": "r²SCAN+rVV10", "program": "dft", "energy_above_hull_meV_per_atom": 0, "band_gap_eV": 1.07, "band_gap_with_spin_orbit_eV": 0.85, "magnetic_order": "none"}, "run_times": {"this_property": ["HSE06 single point with band energies, 2 runs (8 atoms): 12 s (3×3×3 k-mesh, bands at 2 k-points) and 21 s (63 k-points, bands at 4 k-points) on 16 vCPUs (AMD EPYC).", "HSE06+SOC single point with band energies (8 atoms, 3×3×3 k-mesh, bands at 2 k-points): 81 s on 16 vCPUs (AMD EPYC).", "Together these used 30 vCPU-minutes."]}}